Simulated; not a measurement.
{"formula": "BSb", "space_group": "F-43m", "property": "relaxed structure and ground state", "method": {"name": "r²SCAN", "program": "dft", "spin_orbit_shift_from": {"band gap": "r²SCAN+SOC", "formation energy": "r²SCAN+SOC"}, "in_general": "The crystal is relaxed with density functional theory in a plane-wave PAW code, using r²SCAN, a meta-GGA functional, with spin. DFT starts from a learned potential's guess (PET-MAD or PET-OMat) where that lies near the starting structure, and from the starting structure too where the guess goes far. A few collinear magnetic orders are tried wherever a moment survives, and the relaxation keeps the starting symmetry unless such an order lowers it. All this is at 0 K, for perfectly ordered crystals, without zero-point energy, spin–orbit coupling, a Hubbard U or long-range dispersion forces."}, "structure": {"cell": {"a": 5.248}, "sites": [["B", "4a", 0, 0, 0], ["Sb", "4c", 0.25, 0.25, 0.25]], "relaxed_in": "r²SCAN", "starting_structure": "a calculated one from the Materials Project", "before_relaxation": {"space_group": "F-43m", "cell": {"a": 5.282}, "sites": [["B", "4a", 0, 0, 0], ["Sb", "4c", 0.25, 0.25, 0.25]]}}, "values": {"volume_Å3_per_atom": 18.07, "density_g_per_cm3": 6.09, "formation_energy_eV_per_atom": 0.304, "cohesive_energy_eV_per_atom": 4.06, "band_gap_eV": 0.86, "least_direct_gap_eV": 2.85, "formation_energy_with_spin_orbit_eV_per_atom": 0.309, "band_gap_with_spin_orbit_eV": 0.77, "magnetic_order": "none"}, "notes_on_the_results": {"notes": ["Relaxed BSb: space group F-43m, 2 atoms in the primitive cell, 18.07 Å³ per atom, 6.09 g/cm³", "Neighbours: B has 4 Sb at 2.27 Å. Sb has 4 B at 2.27 Å [SbB₄ tetrahedron]. The shortest Sb–Sb distance is 3.71 Å.", "Formation energy: 0.304 eV per atom, from α-rhombohedral B (space group R-3m) and rhombohedral Sb (space group R-3m).", "Magnetism: no moments survive from a start with parallel spins.", "Band gap (r²SCAN): 0.86 eV, indirect, from Γ to X. The least direct gap is 2.85 eV, at Γ.", "Band gap in r²SCAN, with spin–orbit coupling: 0.77 eV, against 0.86 eV without it. With it the least direct gap is 2.62 eV.", "In r²SCAN the coupling raises the formation energy by 0.005 eV per atom, to 0.309."]}, "run_times": {"this_calculation": ["The learned potential PET-MAD, first guess at the structure, which DFT may not use (2 atoms): 13 s on 4 vCPUs (AMD EPYC).", "r²SCAN single point, 3 runs (2 atoms): from 5 s (7×7×7 k-mesh) to 11 s (1,024 k-points) on 4 vCPUs (Intel Xeon), summing to 23 s.", "r²SCAN relaxation (2 atoms, 8×8×8 k-mesh, 4 steps): 6 s on 4 vCPUs (Intel Xeon).", "r²SCAN single point with band energies, 2 runs (2 atoms, 9×9×9 k-mesh): 9 s (bands at 12 k-points) and 11 s (bands at 132 k-points) on 4 vCPUs (Intel Xeon).", "r²SCAN+SOC single point with band energies (2 atoms, 7×7×7 k-mesh, bands at 10 k-points): 14 s on 4 vCPUs (Intel Xeon).", "Together these used 5.1 vCPU-minutes."]}}